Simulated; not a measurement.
{"formula": "Ta", "space_group": "Im-3m", "property": "the elastic constants, and the bulk, shear and Young's moduli", "method": {"name": "small strains, starting from the crystal as relaxed in BEEF-vdW", "program": "VASP 6.6.1", "run_in": "BEEF-vdW", "as_run": ["VASP strained the relaxed crystal, in BEEF-vdW."], "in_general": "The cell is strained slightly along each independent direction, its atoms are relaxed, and the elastic constants are read from the stresses, in the ground state's own method and magnetic order. The moduli are Hill's means for a dense polycrystal at 0 K. They say how a perfect crystal gives at first, and nothing of when it yields or breaks. Our DFT code, VASP or ABINIT gives the forces and stresses, and our own scripts fit the constants to them. Outside our DFT code they also relax the atoms, and they correct VASP's stress for its cutoff."}, "notes": ["VASP strained the relaxed crystal, in BEEF-vdW."], "structure": {"cell": {"a": 3.323}, "sites": [["Ta", "2a", 0, 0, 0]], "relaxed_in": "BEEF-vdW", "starting_structure": "a measured one from the Crystallography Open Database"}, "values": {"bulk_modulus_in_GPa": 197, "shear_modulus_in_GPa": 64, "Young's_modulus_in_GPa": 174}, "notes_on_the_results": {"notes": ["Elastic constants in GPa (atoms relaxed under strains of about 2%): C₁₁ = 259, C₁₂ = 166, C₄₄ = 80.2.", "A polycrystal, by Hill's mean: bulk modulus 197 GPa, shear modulus 64.4 GPa, Young's modulus 174 GPa, Poisson's ratio 0.35."]}, "run_times": {"this_calculation": ["The learned potential PET-OMat, finite-difference Hessian to precondition DFT's relaxation, 2 runs (1 atom): 1 s each on 4 vCPUs (AMD EPYC).", "VASP, BEEF-vdW relaxation in a fixed cell for the elastic constants, 2 runs (1 atom, 28×28×28 k-mesh, 1 step): 90 s to 1.7 min each on 16 vCPUs.", "Together these used 52 vCPU-minutes."]}}